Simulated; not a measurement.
{"formula": "RaSr2OsO6(O2)", "space_group": "P2/m", "property": "relaxed structure and formation energy", "method": {"name": "r²SCAN", "program": "dft", "known_error": "On oxides and halides in our tests, it missed measured formation enthalpies by 0.07 eV per atom and volumes by 1% on average."}, "notes": ["A learned potential took the relaxation's first steps, and DFT finished it. No distortion of lower symmetry was looked for, except any that an order of spins or orbitals brings, so the crystal may be unstable against one.", "The values with spin–orbit coupling rest on a further run, with no atom moved. All the others leave it out.", "The hull is built from a list of measured and predicted phases of these elements, in the same method. Most of those were relaxed by a learned potential and then loosely by DFT, which in a few left the potential's cell as it was.", "In our tests the cohesive energies of 22 transition metals missed by 0.4 eV per atom on average, and a compound carries its elements' errors in proportion.", "A label such as O1 counts that element's sites, in the structure's order.", "The formation energy is relative to bcc Ra, fcc Sr (ferromagnetic in r²SCAN, unlike the real metal; the moments lower that metal by about 8 meV per Sr atom), hcp Os and O₂ molecules.", "Our list of phases has no other structure of this formula, so none was compared.", "Nearly all the compounds of Ra from which the hull is built are copies of like elements' compounds, so a missing competing phase is likelier than usual.", "Radium has no stable isotope, so this crystal is radioactive."], "caution": "Some of these results are doubtful; see the notes after them.", "values": {"formation_energy_eV_per_atom": -2.073, "energy_above_hull_meV_per_atom": 3, "cohesive_energy_eV_per_atom": 5.06, "band_gap_eV": 0.44, "gap_is_direct": false, "least_direct_gap_eV": 0.5, "density_g_per_cm3": 7.04, "volume_Å3_per_atom": 14.14, "magnetic_order": "none", "formation_energy_with_spin_orbit_eV_per_atom": -2.072, "band_gap_with_spin_orbit_eV": 0.4, "least_direct_gap_with_spin_orbit_eV": 0.44, "dimensions_of_bonding": 3, "is_polar": false, "nearest_neighbours_Å": {"O–O": 1.47, "Os–O": 1.85, "Sr–O": 2.49, "Ra–O": 2.84}, "neighbours": {"Ra": "12 O at 2.84 to 3.04 Å", "Sr": "10 O at 2.49 to 2.77 Å [1 more O at 3.46 Å]", "Os": "6 O (4 at 1.85 and 2 at 1.88 Å) [OsO₆ octahedron]", "O1": "1 Os at 1.88 Å, 2 Sr at 2.75 Å and 2 Ra at 2.85 and 2.99 Å", "O2": "1 O at 1.47 Å, 2 Sr at 2.49 and 2.57 Å and 2 Ra at 2.84 Å", "O3": "1 Os at 1.85 Å, 3 Sr (1 at 2.60, 1 at 2.69 and 1 at 2.77 Å) and 1 Ra at 3.04 Å"}, "shortest_distances_of_other_pairs_Å": {"Sr–Os": 3.33, "Sr–Sr": 3.51, "Ra–Os": 3.65}, "lowest_mixture_of_other_formulas": [{"formula": "Sr3OsO6(O2)", "space_group": "P-1", "share_of_atoms": 0.5, "formation_energy_eV_per_atom": -2.1, "structure_is_by_analogy": true}, {"formula": "Ra2OsO6", "space_group": "Fm-3m", "share_of_atoms": 0.375, "formation_energy_eV_per_atom": -2.037, "structure_is_by_analogy": true}, {"formula": "SrO2", "space_group": "C2/c", "share_of_atoms": 0.125, "formation_energy_eV_per_atom": -2.097, "structure_is_from": "OQMD"}], "energy_above_that_mixture_meV_per_atom": 3}, "structure": {"cell": {"a": 4.46, "b": 5.478, "c": 7.281, "beta": 107.49}, "sites": [["Ra", "1a", 0, 0, 0], ["Sr", "2n", 0.3271, 0.5, 0.7067], ["Os", "1g", 0.5, 0, 0.5], ["O", "2m", 0.3874, 0, 0.7283], ["O", "2n", 0.1677, 0.5, 0.0065], ["O", "4o", 0.2111, 0.2413, 0.394]], "relaxed_in": "r²SCAN", "before_relaxation": {"source": "a guess, made by putting other elements into another crystal's structure, with its cell estimated from like compounds, by learned potentials and a fit to DFT's volumes", "space_group": "P2/m", "cell": {"a": 4.495, "b": 5.445, "c": 7.232, "beta": 108.07}, "sites": [["Ra", "1a", 0, 0, 0], ["Sr", "2n", 0.3277, 0.5, 0.7063], ["Os", "1g", 0.5, 0, 0.5], ["O", "2m", 0.3932, 0, 0.734], ["O", "2n", 0.1678, 0.5, 0.0067], ["O", "4o", 0.2103, 0.2431, 0.3907]]}}, "notes_on_the_results": {"notes": ["With a gap as narrow as this crystal's, r²SCAN can put the wrong valley lowest, as it does in Ge.", "Through its 12 O, Ra shares faces with 8 Sr and 2 Os, edges with 4 Ra, and corners with 4 Sr and 2 Os. Through its 10 O, Sr shares faces with 4 Ra, 2 Sr and 2 Os, edges with 3 Sr, and corners with 2 Ra, 2 Sr and 2 Os. Through its 6 O, Os shares faces with 2 Ra and 4 Sr, and corners with 2 Ra and 4 Sr.", "The SrO₂ in the mixture lies 9 meV per atom below a measured form, which is in space group I4/mmm (COD 1010114).", "The relaxed crystal is itself among the listed phases, one built by analogy with a form of BaSr₂OsO₈.", "No moments survive from a start with parallel spins.", "The band gap is indirect, from the zone-boundary point k = (0.5, 0.5, −0.5) to Γ. The least direct gap lies at the zone-boundary point k = (0.5, 0.5, −0.5). Here k is in the reciprocal axes of the conventional cell.", "In r²SCAN, a gap as narrow as this crystal's is often half the real one, or less."]}, "run_times": {"relaxation_and_ground_state": ["The learned potential PET-MAD, first guess at the structure, which DFT may not use (12 atoms): 13 s on 4 vCPUs (AMD EPYC).", "r²SCAN single point, 4 runs (12 atoms): from 21 s (72 k-points) to 80 s (256 k-points) on 4 vCPUs (Intel Xeon), summing to 3.5 min.", "r²SCAN relaxation (12 atoms, 112 k-points, 8 steps): 41 s on 16 vCPUs (Intel Xeon).", "r²SCAN single point with band energies (12 atoms, 144 k-points, bands at 224 k-points): 18 s on 16 vCPUs (Intel Xeon).", "r²SCAN single point with band energies, 2 runs (12 atoms, 144 k-points): 41 s (bands at 30 k-points) and 41 s (bands at 9 k-points) on 4 vCPUs (Intel Xeon).", "r²SCAN+SOC single point with band energies (12 atoms, 72 k-points, bands at 11 k-points): 40 s on 16 vCPUs (Intel Xeon).", "Together these used 47 vCPU-minutes."]}}